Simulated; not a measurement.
{"formula": "La2Mg2Ag9In", "space_group": "C222", "property": "relaxed structure and formation energy", "method": {"name": "r²SCAN", "program": "dft", "known_error": "On alloys and other crystals with few anions or none in our tests, it missed measured formation enthalpies by 0.05 eV per atom and volumes by 1.5% on average. Its competing phases and elements may have used any of our builds. Put on one zero, their energies agreed within 0.13 meV per atom in nine of ten, but about one magnetic run in fifty ended in another state."}, "notes": ["A learned potential took the relaxation's first steps, and DFT finished it. No distortion of lower symmetry was looked for, except any that an order of spins or orbitals brings, so the crystal may be unstable against one.", "The hull is built from a list of measured and predicted phases of these elements, in the same method. Most of those were relaxed by a learned potential and then loosely by DFT, which in a few left the potential's cell as it was.", "In our tests the cohesive energies of 22 transition metals missed by 0.4 eV per atom on average, and a compound carries its elements' errors in proportion.", "The states at the Fermi level are averaged over about 0.1 eV.", "A label such as Mg1 counts that element's sites, in the structure's order.", "The formation energy is relative to double hcp La, hcp Mg, fcc Ag and tetragonal In.", "Our list of phases has no other structure of this formula, so none was compared."], "values": {"formation_energy_eV_per_atom": -0.265, "energy_above_hull_meV_per_atom": 5, "cohesive_energy_eV_per_atom": 3.09, "band_gap_eV": 0.0, "states_at_fermi_level_per_eV_per_atom": 0.49, "unenhanced_sommerfeld_coefficient_mJ_per_K2_per_mol_of_atoms": 1.15, "density_g_per_cm3": 8.1, "volume_Å3_per_atom": 20.68, "magnetic_order": "none", "dimensions_of_bonding": 3, "is_polar": false, "nearest_neighbours_Å": {"Ag–Ag": 2.77, "Mg–Ag": 2.79, "Mg–In": 2.79, "La–Ag": 3.11}, "neighbours": {"La": "12 Ag at 3.11 to 3.44 Å", "Mg1": "10 Ag (2 at 2.79 and 8 at 2.96 Å)", "Mg2": "2 In at 2.79 Å and 8 Ag (4 at 2.96 and 4 at 2.97 Å)", "Ag1": "2 Mg at 2.79 Å and 8 Ag (4 at 2.95 and 4 at 2.96 Å)", "Ag2": "6 Ag (2 at 2.77, 2 at 2.96 and 2 at 3.03 Å), 2 Mg at 2.96 Å and 3 La (1 at 3.11 and 2 at 3.39 Å)", "Ag3": "4 Ag (2 at 2.80 and 2 at 3.01 Å), 2 In at 2.96 Å, 2 Mg at 2.96 Å and 3 La (1 at 3.15 and 2 at 3.44 Å)", "Ag4": "5 Ag at 2.77 to 3.04 Å, 2 Mg at 2.96 and 2.97 Å, 1 In at 2.98 Å and 3 La (1 at 3.13, 1 at 3.40 and 1 at 3.42 Å)", "In": "2 Mg at 2.79 Å and 8 Ag (4 at 2.96 and 4 at 2.98 Å)"}, "shortest_distances_of_other_pairs_Å": {"La–Mg": 3.84, "La–In": 3.89}, "lowest_mixture_of_other_formulas": [{"formula": "MgAg3", "space_group": "Cmcm", "share_of_atoms": 0.378, "formation_energy_eV_per_atom": -0.13, "structure_is_by_analogy": true}, {"formula": "La2Mg3Ag9", "space_group": "C222", "share_of_atoms": 0.226, "formation_energy_eV_per_atom": -0.259, "structure_is_from": "the Materials Project"}, {"formula": "LaAgIn", "space_group": "Imm2", "share_of_atoms": 0.214, "formation_energy_eV_per_atom": -0.546, "structure_is_from": "Alexandria"}, {"formula": "La14Ag51", "space_group": "P-6", "share_of_atoms": 0.182, "formation_energy_eV_per_atom": -0.253, "structure_is_from": "the Materials Project"}], "energy_above_that_mixture_meV_per_atom": 5}, "structure": {"cell": {"a": 5.572, "b": 10.185, "c": 10.205}, "sites": [["La", "4k", 0.25, 0.25, 0.7531], ["Mg", "2a", 0, 0, 0], ["Mg", "2c", 0.5, 0, 0.5], ["Ag", "2b", 0, 0.5, 0], ["Ag", "4k", 0.25, 0.25, 0.058], ["Ag", "4k", 0.25, 0.25, 0.4446], ["Ag", "8l", 0.2473, 0.4432, 0.2488], ["In", "2d", 0, 0, 0.5]], "relaxed_in": "r²SCAN", "before_relaxation": {"source": "a calculated one, made by putting other elements into a structure from the Materials Project or the Crystallography Open Database and relaxing it with the learned potential PET-OMat", "space_group": "C222", "cell": {"a": 5.62, "b": 10.274, "c": 10.283}, "sites": [["La", "4k", 0.25, 0.25, 0.7521], ["Mg", "2a", 0, 0, 0], ["Mg", "2c", 0.5, 0, 0.5], ["Ag", "2b", 0, 0.5, 0], ["Ag", "4k", 0.25, 0.25, 0.0569], ["Ag", "4k", 0.25, 0.25, 0.4441], ["Ag", "8l", 0.2471, 0.4434, 0.2487], ["In", "2d", 0, 0, 0.5]]}}, "notes_on_the_results": {"notes": ["No lower state came from starting with parallel or opposed spins."]}, "run_times": {"relaxation_and_ground_state": ["The learned potential PET-MAD, first guess at the structure, which DFT may not use (14 atoms): 11 s on 4 vCPUs (Intel Xeon).", "r²SCAN single point, 4 runs (14 atoms): from 16 s (32 k-points, spin-polarised) to 20 s (120 k-points, light settings) on 4 vCPUs (AMD EPYC), summing to 73 s.", "r²SCAN single point, 9 runs: from 13 s (14 atoms, 120 k-points, spin-polarised, light settings) to 57 s (28 atoms, 72 k-points, spin-polarised, light settings) on 16 vCPUs (AMD EPYC), summing to 3.9 min.", "r²SCAN relaxation, 2 runs (14 atoms, 4 steps): 21 s (320 k-points) and 23 s (144 k-points) on 16 vCPUs (AMD EPYC).", "r²SCAN single point with band energies (14 atoms, 180 k-points, bands at 160 k-points): 28 s on 16 vCPUs (AMD EPYC).", "Together these used 88 vCPU-minutes."]}}